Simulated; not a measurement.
{"formula": "YbCr4Al8", "space_group": "I4/mmm", "property": "altermagnetism and spin splitting", "method": {"name": "r²SCAN", "program": "dft", "known_error": "Its classing of a given order agreed with a second analysis for all 137 antiferromagnets in our tests, so it is as sure as the calculated order and structure."}, "notes": ["The values leave out spin–orbit coupling.", "The remaining notes are on the crystal's structure and ground state.", "r²SCAN binds trivalent Yb too weakly, by about 0.6 eV for each Yb atom beyond its usual error, and divalent YbCl₂ by 0.4, in our tests against measurement. It also puts Yb's filled 4f levels too high, which narrows the gap of a compound of divalent Yb or closes it. r²SCAN puts the magnetic metals Cr, Fe and Co too low in energy beside many of their compounds, so one that has been made can seem unstable, most of all where that element is among its competing phases.", "r²SCAN can give a metal moments that are too large, or that the real one lacks, and can choose the wrong order."], "caution": "The crystal's structure or ground state is in some doubt; see the notes after the results.", "structure": {"cell": {"a": 9.015, "c": 5.206}, "sites": [["Yb", "2a", 0, 0, 0], ["Cr", "8f", 0.25, 0.25, 0.25], ["Al", "8i", 0.3467, 0, 0], ["Al", "8j", 0.2749, 0.5, 0]], "relaxed_in": "r²SCAN", "starting_structure": "a calculated one from the Materials Project"}, "values": {"is_altermagnet": false, "largest_spin_moment_within_a_sphere_μB": 2.95, "best_other_order_less_best_altermagnet_meV_per_magnetic_atom": -209}, "ground_state": {"method": "r²SCAN", "program": "dft", "energy_above_hull_meV_per_atom": 5, "magnetic_order": "antiferromagnetic"}, "notes_on_the_results": {"notes": ["In the calculated order, spins are opposed in all of the Cr–Cr pairs at 2.60 Å. The real crystal's pattern can be another.", "It isn't an altermagnet, since a translation takes one spin's atoms to the other's, which makes the two spins' bands the same at every k-point. Of the orders that were searched, the best altermagnet lies 209 meV per Cr higher. That compares the best order of each sort on the structure and k-points of the search's rougher runs, and so leaves out what each gains by relaxing.", "The remaining notes are on the crystal's structure and ground state.", "Spin–orbit coupling takes the ground state's density of states at the Fermi level from 0.38 to 0.95 per eV per atom. So large a change may come from a sharp peak, and is then unreliable."]}}